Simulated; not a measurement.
{"formula": "Rb2Sn2SbP", "space_group": "P3m1", "property": "spin–orbit splittings at the band edges", "method": {"name": "r²SCAN with spin–orbit coupling", "program": "dft", "known_error": "In our tests on 11 semiconductors with no atom heavier than tellurium, r²SCAN's split-off energies were typically 5% under the measured ones (in Carrier and Wei, arXiv:cond-mat/0403409), while its gaps are usually too narrow, and its spin splittings have had only one test against measurement (Sakano et al., arXiv:1205.3005)."}, "notes": ["The bands, and so the gap, were made self-consistent with spin–orbit coupling, with no atom moved.", "Coordinates of k are in the reciprocal axes of the conventional cell.", "The remaining notes are on the crystal's structure and ground state.", "The ground state's two gaps alone don't show whether spin–orbit coupling has inverted the bands.", "With spin–orbit coupling a gap in r²SCAN+rVV10 is usually too narrow, unless the bands are inverted, so it needn't be nearer the real one than the gap without."], "caution": "Some of these results are doubtful; see the notes after them.", "structure": {"cell": {"a": 4.232, "c": 13.354}, "sites": [["Rb", "1a", 0, 0, 0], ["Rb", "1b", "1/3", "2/3", 0.4761], ["Sn", "1c", "2/3", "1/3", 0.2628], ["Sn", "1c", "2/3", "1/3", 0.7849], ["Sb", "1a", 0, 0, 0.6749], ["P", "1b", "1/3", "2/3", 0.1743]], "relaxed_in": "r²SCAN+rVV10", "starting_structure": "a calculated one from the Open Quantum Materials Database"}, "values": {"r²SCAN_gap_without_the_coupling_eV": 0.49, "r²SCAN_gap_with_the_coupling_eV": 0.27, "valence_top_at": "Γ", "conduction_bottom_at": "near k = (0.01, 0, 0)", "valence_spin_splitting_meV": 0, "valence_spin_splitting_coefficient_α_eV_Å": "under 0.05", "conduction_spin_splitting_meV": 35, "conduction_spin_splitting_coefficient_α_eV_Å": 0.76}, "ground_state": {"method": "r²SCAN+rVV10", "program": "dft", "energy_above_hull_meV_per_atom": 31, "magnetic_order": "none"}, "notes_on_the_results": {"notes": ["In so narrow a gap the coupling may have inverted the bands, which this calculation doesn't check.", "Without the coupling, the valence edge at Γ has three levels within 125 meV. With it, the second pair of levels there lies 251 meV lower than the first, and the third 609 meV lower. The closest fit to one threefold level has a split-off energy of 474 meV. That doesn't count as a value, since the fit misses one of the levels by 89 meV.", "Without the coupling, the conduction edge isn't a threefold level that lies clear of the other bands, so it gets no split-off energy.", "Spins at the valence edge: the band's two branches lie within 1 meV of each other. Near Γ they have no splitting that is linear in k, or one with a coefficient under 0.05 eV Å.", "Spins at the conduction edge: the band's two branches lie 35 meV apart. The edge lies 0.024 Å⁻¹ from Γ, where time reversal makes them meet, and 8.6 meV lower than the band there. Near Γ they part by 2αk, with a linear coefficient α of 0.76 eV Å across [0 0 1] and next to nothing along it. The spins circle round the point at right angles to k, in Rashba's pattern. Their component along any one axis makes up at most 50% of their squared length, with each direction of k weighted by its splitting squared. Rashba's pattern makes up 100% of the spins' squared length, with the same weights.", "The remaining notes are on the crystal's structure and ground state.", "In r²SCAN+rVV10, a gap as narrow as this crystal's is often half the real one, or less."]}, "run_times": {"this_property": ["r²SCAN single point, 2 runs (6 atoms): 10 s (72 k-points) and 15 s (225 k-points) on 4 vCPUs (Intel Xeon).", "r²SCAN single point with band energies, 2 runs (6 atoms, 144 k-points): 11 s (bands at 4 k-points) and 32 s (bands at 95 k-points) on 4 vCPUs (Intel Xeon).", "r²SCAN+SOC single point with band energies (6 atoms, 98 k-points, with a search for the band edges over many further k-points): 23 s on 16 vCPUs (Intel Xeon).", "Together these used 11 vCPU-minutes."]}}